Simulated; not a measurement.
{"formula": "LuFeO3", "space_group": "Pnma", "property": "relaxed structure and ground state", "method": {"name": "r²SCAN+rVV10", "program": "dft", "in_general": "The crystal is relaxed with density functional theory in a plane-wave PAW code, using r²SCAN+rVV10, with spin. That is r²SCAN, a meta-GGA functional, with the nonlocal rVV10 term for dispersion forces. DFT starts from a learned potential's guess (PET-MAD or PET-OMat) where that lies near the starting structure, and from the starting structure too where the guess goes far. A few collinear magnetic orders are tried wherever a moment survives, and the relaxation keeps the starting symmetry unless such an order lowers it. All this is at 0 K, for perfectly ordered crystals, without zero-point energy, spin–orbit coupling or a Hubbard U."}, "values": {"volume_Å3_per_atom": 10.79, "density_g_per_cm3": 8.59, "formation_energy_eV_per_atom": -2.842, "cohesive_energy_eV_per_atom": 6.45, "band_gap_eV": 1.66, "least_direct_gap_eV": 1.66, "magnetic_order": "antiferromagnetic", "net_spin_moment_μB_per_formula_unit": 0.0, "largest_atomic_spin_moment_μB": 3.79}, "structure": {"cell": {"a": 5.544, "b": 7.526, "c": 5.17}, "sites": [["Lu", "4c", 0.074, 0.25, 0.4777], ["Fe", "4a", 0, 0, 0], ["O", "4c", 0.4539, 0.25, 0.6233], ["O", "8d", 0.1925, 0.5623, 0.6885]], "relaxed_in": "r²SCAN+rVV10", "starting_structure": "a measured one from the Crystallography Open Database", "before_relaxation": {"space_group": "Pnma", "cell": {"a": 5.547, "b": 7.565, "c": 5.213}, "sites": [["Lu", "4c", 0.0715, 0.25, 0.48], ["Fe", "4a", 0, 0, 0], ["O", "4c", 0.4539, 0.25, 0.6199], ["O", "8d", 0.1929, 0.5621, 0.6893]]}}, "measured": ["Measured at an unlisted temperature: a = 5.547 Å, b = 7.565 Å and c = 5.213 Å (Marezio et al., Acta Crystallographica B 26, 2008, 1970; COD 2107090). The relaxed volume is 1.4% smaller. In the measured cell, the relaxed fractional coordinates put every atom within 0.02 Å of its measured place."], "notes_on_the_results": {"notes": ["Relaxed LuFeO₃: space group Pnma, 20 atoms in the primitive cell, 10.79 Å³ per atom, 8.59 g/cm³", "Neighbours: Lu has 8 O at 2.17 to 2.67 Å [1 more O at 3.18 Å]. Fe has 6 O (2 at 1.99, 2 at 2.00 and 2 at 2.02 Å) [FeO₆ octahedron]. O1 has 2 Fe at 2.00 Å and 2 Lu at 2.17 and 2.24 Å. O2 has 2 Fe at 1.99 and 2.02 Å and 3 Lu (1 at 2.22, 1 at 2.43 and 1 at 2.67 Å). The shortest Lu–Fe distance is 3.02 Å, Lu–Lu 3.64 Å and Fe–Fe 3.76 Å.", "Formation energy: −2.842 eV per atom, from hcp Lu (space group P6_3/mmc, ferromagnetic in r²SCAN+rVV10, unlike the real metal; the moments lower it by about 25 meV per atom), ferromagnetic bcc Fe (space group Im-3m) and O₂ molecules.", "Magnetism: antiferromagnetic, with no net moment. Spins are opposed in all of the Fe–Fe pairs at 3.76 Å and in all at 3.79 Å. The spins form alternating (110) layers, 2.2 Å apart. The pairs that O bridges at over 140° are Fe–O–Fe at 3.79 Å (142°), all opposed. The moments within atomic spheres, whose radii are about 0.4 of each atom's shortest bond and so grow with it, are Fe ±3.79 μB.", "This is the lowest state found from 18 collinear starts. On the structure relaxed from parallel spins, rougher runs with fewer k-points give the states these energies in meV per Fe, by the share of Fe–Fe pairs that are opposed: this order (all at 3.78 Å, all at 3.80 Å and none at 5.19 Å), −268; half at 3.78 Å, all at 3.80 Å and none at 5.19 Å, −234; none at 3.78 Å, all at 3.80 Å and none at 5.19 Å, −198; all at 3.78 Å, half at 3.80 Å and none at 5.19 Å, −189; parallel, 0. With each relaxed and with the full k-points, this state lies 277 meV per Fe below parallel spins. The list leaves out further states, from −186 up.", "Band gap (r²SCAN+rVV10): 1.66 eV, direct, at the zone-boundary point k = (0, 0.5, 0.5). Here k is in the reciprocal axes of the conventional cell."]}, "run_times": {"this_calculation": ["r²SCAN+rVV10 single point, 3 runs (20 atoms): from 11 s (72 k-points, light settings) to 20 s (64 k-points, spin-polarised, light settings) on 4 vCPUs (AMD EPYC), summing to 45 s.", "r²SCAN+rVV10 single point, 21 runs (spin-polarised): from 6 s (20 atoms, 72 k-points, light settings) to 27 s (40 atoms, 32 k-points, light settings) on 16 vCPUs (AMD EPYC), summing to 5.2 min.", "r²SCAN+rVV10 relaxation, 2 runs (20 atoms, spin-polarised): 13 s (90 k-points, 6 steps) and 16 s (54 k-points, 5 steps) on 16 vCPUs (AMD EPYC).", "r²SCAN+rVV10 single point with band energies, 2 runs (20 atoms, 200 k-points, spin-polarised): 25 s (bands at 25 k-points) and 35 s (bands at 101 k-points) on 16 vCPUs (AMD EPYC).", "Together these used 1.8 vCPU-hours."]}}